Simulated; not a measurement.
{"formula": "CaGaN", "space_group": "P4/nmm", "property": "surface energy and work function", "of": {"face": "(1 0 0)", "termination": "half a plane of CaGaN, with CaGaN at 1.78 Å beneath it as cut"}, "method": {"name": "r²SCAN on a slab", "program": "dft", "known_error": "In our r²SCAN tests, work functions were 0.2 eV too low on average and up to 0.7 (37 faces of 16 crystals), and five elements' mean surface energies within 21% of measurement; compounds' are untested."}, "notes": ["The surface stress is rough: in our test on one face of a metal, it went from 0.8 to 1.9 N/m with the mesh and the thickness.", "The cut leaves half of one plane on each side, and a face that ends in a whole plane can have very different values.", "The cut breaks 15.0 Ca–Ga (3.23 Å) and 15.0 Ca–N (2.52 Å) bonds per nm², for the two new faces together.", "The slab is bare and stoichiometric. A learned potential (PET-OMat) chose its cut and starting positions, from which r²SCAN relaxed it. A reconstruction may have been missed, and no other thickness was tried."], "structure": {"origin_choice": 2, "cell": {"a": 3.562, "c": 7.503}, "sites": [["Ca", "2c", 0.25, 0.25, 0.1488], ["Ga", "2c", 0.25, 0.25, 0.5822], ["N", "2c", 0.25, 0.25, 0.8276]], "relaxed_in": "r²SCAN", "starting_structure": "a measured one from the Crystallography Open Database", "slab": {"atoms": 48, "thickness_A": 14.2, "surface_cell": {"a": 7.12, "b": 7.5, "gamma": 90.0}}}, "values": {"surface_energy_J_per_m2": 1.0, "work_function_eV": 3.23, "tensile_surface_stress_averaged_over_directions_N_per_m": 0.2, "outer_atoms_move_out_from_slab_middle_A": {"Ca": -0.15, "Ga": -0.07, "N": -0.25}}, "ground_state": {"method": "r²SCAN", "program": "dft", "energy_above_hull_meV_per_atom": 0, "magnetic_order": "none"}, "notes_on_the_results": {"notes": ["Another cut of this face gives 1.21 J/m²."]}, "run_times": {"this_property": ["The learned potential PET-OMat, first guess at the structure, which DFT may not use (6 atoms): 13 s on 4 vCPUs (AMD EPYC).", "The learned potential PET-OMat, screening and relaxations of candidate slabs, 3 runs (at most 112 atoms): from 22 s (1 face) to 2.7 min (14 faces) on 16 vCPUs, summing to 3.7 min.", "r²SCAN relaxation in a fixed cell, 4 runs (cell with vacuum): from 7 s (12 atoms, 121 k-points, 4 steps) to 83 s (48 atoms, 30 k-points, 4 steps) on 16 vCPUs (AMD EPYC), summing to 2.3 min.", "r²SCAN single point, 4 runs: from 14 s (12 atoms, 1,216 k-points) to 1.7 min (48 atoms, 64 k-points, cell with vacuum) on 16 vCPUs (AMD EPYC), summing to 2.9 min.", "r²SCAN single point, 4 runs: from 20 s (12 atoms, 256 k-points, cell with vacuum) to 46 s (6 atoms, 2,288 k-points) on 4 vCPUs (AMD EPYC), summing to 2.1 min.", "Together these used 2.5 vCPU-hours.", "These runs were for 4 cuts of its faces together."]}}